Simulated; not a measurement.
{"formula": "Ru5GaGe4", "space_group": "P4/mmm", "property": "plasma frequency and Fermi velocity", "method": {"name": "r²SCAN", "program": "The DFT code and BoltzTraP2 26.3.1", "known_error": "In our tests on 28 metals, its plasma frequencies missed the measured ones by 13% in the median and were mostly too high, most of all in the magnets Fe and FeSn, at 1.7 and 2.6 times the measured."}, "notes": ["The sums over the Fermi surface are at 300 K, without spin–orbit coupling. The plasma frequency is Drude's, unscreened. All electrons are taken to have one mean free path λ, which isn't calculated. Correlations that make electrons heavier are left out."], "caution": "Some of these results are doubtful; see the notes after them.", "structure": {"cell": {"a": 3.004, "c": 15.029}, "sites": [["Ru", "1a", 0, 0, 0], ["Ru", "2g", 0, 0, 0.1988], ["Ru", "2g", 0, 0, 0.3968], ["Ga", "1d", 0.5, 0.5, 0.5], ["Ge", "2h", 0.5, 0.5, 0.1008], ["Ge", "2h", 0.5, 0.5, 0.3033]], "relaxed_in": "r²SCAN", "starting_structure": "a calculated one from the Alexandria database"}, "values": {"plasma_frequency_eV": 5.86, "rms_fermi_velocity_1e5_m_per_s": 8.96, "resistivity_times_mean_free_path_1e-16_ohm_m2": 13.3, "lowest_plasma_frequency_eV": 5.09, "highest_plasma_frequency_eV": 6.21, "resistivity_times_mean_free_path_along_best_axis_1e-16_ohm_m2": 11.9, "resistivity_times_mean_free_path_along_worst_axis_1e-16_ohm_m2": 17.1}, "ground_state": {"method": "r²SCAN", "program": "dft", "energy_above_hull_meV_per_atom": 22, "magnetic_order": "none"}, "notes_on_the_results": {"notes": ["The plasma frequency is 6.21 eV in the ab plane and 5.09 along c, with a root mean square of 5.86. On their own k-mesh, these sums have 0.22 states per eV and atom at the Fermi level.", "The resistivity times λ is 11.9 × 10⁻¹⁶ Ω m² in the ab plane and 17.1 along c, with a harmonic mean of 13.3.", "A check of the slopes at some points suggests that the interpolation makes the plasma frequency about 3% too low."]}, "run_times": {"this_property": ["r²SCAN single point with band energies (10 atoms, 324 k-points, bands at 70 k-points): 15 s on 4 vCPUs (AMD EPYC).", "r²SCAN single point with band energies, 26 runs (10 atoms, 324 k-points): from 10 s (bands at 156 k-points) to 28 s (bands at 1,344 k-points) on 16 vCPUs, summing to 9.0 min.", "BoltzTraP2, band interpolation and Boltzmann transport, 5 runs (10 atoms): from 12 s (9 bands, 70 irreducible k-points) to 71 s (10 bands, 2,480 irreducible k-points) on 4 vCPUs (AMD EPYC), summing to 2.2 min.", "BoltzTraP2, band interpolation and Boltzmann transport, 2 runs (10 atoms, 10 bands): 4.7 min (6,446 irreducible k-points) and 20 min (13,448 irreducible k-points) on 32 vCPUs.", "Together these used 16 vCPU-hours."]}}